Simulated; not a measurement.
{"formula": "Ga2AsP", "space_group": "R3m", "property": "point defect", "of": {"defect": "O on P's site"}, "method": {"name": "r²SCAN supercell at one k-point, searched from several starting structures in PBEsol, corrected for its size, and set against HSE06's band edges", "program": "VASP 6.6.1, with our DFT code for the band edges and the permittivity, and pydefect 0.10.1 for the correction", "known_error": "Twenty donors' levels were 0.15 eV from measured ones on average, but the seven deeper than 0.1 eV were 0.4 off and the worst 1.4; formation energies were 0.5 eV off for Schottky and Frenkel pairs, nearly all in halides, and a like calculation of neutral oxygen vacancies was 0.8 eV off."}, "notes": ["Charges from +1 to −1 were calculated, in a supercell of 48 atoms whose images lie 10.4 Å apart. There, at one mean-value k-point, away from Γ, VASP relaxed ten defect structures with PBEsol, and then, with r²SCAN, the best at each charge that the defect held. A relaxation stops, often at its first step in the second functional, once it is predicted to gain under 4 meV more in the first or 8 meV in the second, and that gain is counted. One that runs out of steps may have up to 50 meV left. The size correction (after Kumagai and Oba) uses a static permittivity of 12.3 to 12.4 by axis.", "O₂ is taken as no richer than at 1000 K and 1 bar, and all else is at 0 K.", "Only the nearest neighbours are listed, so longer bonds may be left out.", "The remaining notes are on the crystal's structure and ground state.", "The gap in r²SCAN is typically 20 to 30% too narrow, by our tests."], "caution": "The crystal's structure or ground state is in some doubt; see the notes after the results.", "values": {"host_band_gap_eV": 1.85, "stable_charges": [1, -1], "further_charges_may_be_stable": true, "transition_levels": [{"charges": "+1/-1", "above_valence_band_eV": 0.92, "below_conduction_band_eV": 0.94}], "formation_energy_with_fermi_level_at_valence_band_top_eV": {"+1": 1.39, "0": 2.37, "-1": 3.22}, "formation_energy_with_fermi_level_in_mid_gap_eV": 2.3, "growth_for_these_energies": {"favours_the_defect": "most", "chemical_potentials_from_elements_at_0_K_eV": {"O": -3.54, "P": -1.05}, "in_equilibrium_with": ["the phases into which the crystal would decompose, in its place", "solid GaAs from the Materials Project", "solid GaO from our own calculations"]}, "capture_of_a_carrier": {"charge_before": 0, "captures": "hole", "zero_phonon_line_eV": 0.97, "relaxation_energy_eV": 0.44, "mean_phonon_energy_meV": 25, "huang_rhys_factor": 17.6, "classical_barrier_to_nonradiative_capture_eV": 0.16, "emission_peak_if_radiative_eV": 0.53, "emission_width_at_300_K_eV": 0.37}}, "structure": {"cell": {"a": 3.93, "c": 19.261}, "sites": [["Ga", "3a", 0, 0, 0], ["Ga", "3a", 0, 0, 0.4952], ["As", "3a", 0, 0, 0.6224], ["P", "3a", 0, 0, 0.1226]], "relaxed_in": "r²SCAN", "starting_structure": "a calculated one from the Materials Project"}, "ground_state": {"method": "r²SCAN", "program": "our DFT code", "energy_above_hull_meV_per_atom": 10, "magnetic_order": "none"}, "notes_on_the_results": {"notes": ["Aligned by the mean electrostatic potential, HSE06's valence-band top lies 0.20 eV below r²SCAN's, and its conduction-band bottom 0.21 eV above r²SCAN's, whose gap is 1.45 eV with the supercell's settings. Unless it is said below, a deep level stays put while those edges move, so its depth changes by that edge's shift.", "The level (+1/−1) takes more than one electron at once, but there the charge 0 lies 0.06 eV higher, so near that a negative U isn't shown.", "At a charge of +1, it has 3 Ga at 2.00 to 2.07 Å, where P had 4 Ga at 2.36 to 2.39 Å (of which 1 Ga is now 3.13 Å away), and lies 0.4 Å off the site. At a charge of −1, it has 3 Ga at 1.97 to 2.01 Å, where P had 4 Ga at 2.36 to 2.39 Å (of which 1 Ga is now 3.17 Å away), and lies 0.9 Å off the site, and one Ga atom has moved 1.0 Å towards the defect's site.", "These energies put the crystal 10 meV per atom above its competing phases of other formulas, which is within the functional's error, so it is taken as level with them, which narrows the chemical potentials' range or fixes them.", "At a charge of 0 the defect can capture a hole from the valence-band top, which frees 0.97 eV. The atoms then move, by 3.7 amu^½ Å in mass-weighted distance, and give 0.44 eV to phonons, so the emission peaks at 0.53 eV. Of that relaxation, 0.02 eV is the correction for the cell's size, mostly for the ions' polarisation beyond it. The motion and its forces are only those within the cell. By the forces that set off that motion, the phonons' mean energy is 25 meV, and so the Huang–Rhys factor is 18. That makes the band 0.25 eV wide at half its height in the cold, and 0.37 eV at 300 K. The two states' parabolas cross 0.16 eV up, which is the classical barrier to capture without light. Any error in HSE06's gap passes into these energies. This capture is at the level (+1/0), 0.97 eV above the valence-band top and 0.88 eV below the conduction-band bottom. That isn't among the levels above, since the state at a charge of 0 misses being stable by 0.06 eV where it comes nearest. In that state, with one unpaired electron and 42% of the atoms' spin on one Ga, it has 3 Ga at 2.04 Å, where P had 4 Ga at 2.36 to 2.39 Å (of which 1 Ga is now 2.90 Å away), and lies 0.5 Å off the site. Stiff modes rule the phonons' mean energy, so the Huang–Rhys factor is a lower bound. In our tests in GaN, this method's emission peaks were 0.15 to 0.9 eV too low.", "The remaining notes are on the crystal's structure and ground state.", "Another structure of this formula, one from Alexandria in space group I-42d, lies 6 meV per atom below the crystal."]}, "run_times": {"this_property": ["Our DFT code, r²SCAN single point (4 atoms, 108 k-points): 2 s on 4 vCPUs (AMD EPYC 9R45).", "Our DFT code, HSE06 single point with band energies (4 atoms, 196 k-points, bands at 1 k-point): 16 s on 16 vCPUs (AMD EPYC).", "Our DFT code, r²SCAN single point with band energies (4 atoms, 256 k-points, bands at 4 k-points): 5 s on 4 vCPUs (Intel Xeon 6975P-C).", "Our DFT code, r²SCAN DFPT Γ-point phonons, permittivity and Born charges with their ground state (4 atoms, 256 k-points, 864-point k-mesh for the density and further k-points of its own for the field's response): 1.8 min on 4 vCPUs (AMD EPYC).", "pydefect, finite-size charge corrections, 11 runs: 2 to 3 s each on 4 vCPUs, summing to 26 s.", "Its runs, timed or not, include those on the perfect crystal, and any on an element, but not those behind its hull of competing phases."]}}